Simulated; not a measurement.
{"formula": "Rb6ZnO4", "space_group": "P6_3mc", "property": "orbital make-up of the electronic states", "method": {"name": "r²SCAN, with Löwdin's projections of the states", "program": "our DFT code", "known_error": "In our tests on 61 crystals, our DFT code and VASP agreed within 0.05 eV on a centre and 1 point on a share nine times in ten, but another choice of orbitals often changes a share by 10 to 60% of itself, and typically moves a centre by 0.1 eV, or by 0.3 for an early metal's d and 0.7 for a metal's p."}, "notes": ["Our DFT code projects the states on free atoms' orbitals, made orthogonal by Löwdin's method, and our own script averages over energy, so counts and shares are approximate.", "A shell's centre is the mean energy of the middle 80% of its filled states, over all its element's atoms, and its marks are the means around their 10% and 90% points. Its count includes its share of the bonds, so a formally empty shell has one too.", "What a shell has below the lowest energy that is counted, as in the 2s bands of N, O and F, is left out, so its count can be short.", "In our tests against measurement (in arXiv:1505.05245 and arXiv:2007.11150), r²SCAN put the d states of Zn and Cd 1.6 to 3.2 eV too high.", "Energies are from the valence-band top, and states are counted down to −12 eV, or −17 for Rb 4p and Zn 3d. A shell may have gaps between its marks, so its centre is a mean and needn't be a level. Weight in a distant band can pull a mark far out, and the centre too.", "The shares of the highest filled and the lowest empty state are means over any states that are degenerate with them. Those within 0.3 eV can differ, since a flatter band nearby can outweigh that state.", "These states are calculated without spin–orbit coupling, which would split Rb 4p.", "The remaining notes are on the crystal's structure and ground state.", "The gap of an oxide of Zn, Cd, In or tetravalent Sn in r²SCAN is often half the real one."], "caution": "Some of these results are doubtful; see the notes after them.", "structure": {"cell": {"a": 8.86, "c": 6.871}, "sites": [["Rb", "6c", 0.1446, 0.8554, 0], ["Rb", "6c", 0.4634, 0.5366, 0.3293], ["Zn", "2b", "1/3", "2/3", 0.7224], ["O", "2b", "1/3", "2/3", 0.0164], ["O", "6c", 0.2052, 0.7948, 0.6263]], "relaxed_in": "r²SCAN", "starting_structure": "a calculated one from the Alexandria database"}, "values": {"filled_shells": {"Rb 4p": {"electrons_per_atom": 6.0, "centre_eV": -11.02, "lower_mark_eV": -11.8, "upper_mark_eV": -10.3}, "Zn 3d": {"electrons_per_atom": 10.0, "centre_eV": -4.4, "lower_mark_eV": -4.5, "upper_mark_eV": -3.2}, "O 2p": {"electrons_per_atom": 5.4, "centre_eV": -0.65, "lower_mark_eV": -2.3, "upper_mark_eV": -0.1}}, "shares_within_0.3_eV_of_the_valence_band_top_percent": {"O 2p": 87, "Zn 3d": 5, "the rest": 7}, "shares_within_0.3_eV_of_the_conduction_band_bottom_percent": {"O 2p": 6, "the rest": 94}, "shares_of_the_highest_filled_state_percent": {"O 2p": 88, "Zn 3d": 6, "the rest": 5}, "shares_of_the_lowest_empty_state_percent": {"O 2p": 1, "the rest": 99}}, "ground_state": {"method": "r²SCAN", "program": "our DFT code", "energy_above_hull_meV_per_atom": 23, "magnetic_order": "none"}, "notes_on_the_results": {"notes": ["The highest energy at which Rb 4p holds most of the states is −10.08 eV, and the next band begins 5.60 eV above that.", "The rest of the states lies in shells that aren't named, such as most elements' outer s, or in no orbital, as between the atoms. At the conduction-band bottom it is so large that the named shells are a poor description. Most metals' empty p shells aren't projected on, so their neighbours' counts and shares take in part of that weight."]}, "run_times": {"this_property": ["Our DFT code, r²SCAN single point with density of states (22 atoms, 4×4×4 k-mesh, 8×8×8 k-mesh for the density of states): 67 s on 16 vCPUs (Intel Xeon)."]}}